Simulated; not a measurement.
{"step": "MoF6* + AlH3* → MoF5* + AlH3F*", "face": "Mo(110)", "about": "Part of a network of reactions for the thermal atomic layer deposition of Mo on itself. The slab was cut from the crystal at rev-vdW-DF2's lattice (a = 3.149 Å), and is 6.7 Å thick, with its lowest 50% of atoms held. In rev-vdW-DF2's tests of this slab with Cl, CO and an adatom, a finer k-mesh than the energies' moved an energy of adsorption by up to 0.03 eV (1.5%), a wider cell (where the site was the same) by 0.02 eV (0.8%), and more held layers by 0.02 eV (0.9%), where the percentages are of those energies' mean size. ", "method": "Plane-wave PAW DFT in our DFT code. rev-vdW-DF2 made the structures and vibrations, from starts that learned potentials proposed, and r²SCAN+rVV10, optB88-vdW and RPBE are single points on those structures. optB88-vdW is close kin to rev-vdW-DF2, so their agreement shows little, and RPBE has no dispersion, so it binds large fragments too weakly. A star marks what is adsorbed. Each fragment is alone in its cell on a clean face, where a film that grows is crowded and rough. Energies are electronic, with no zero-point energy unless they say so. The slab is Mo64, with its lowest 32 atoms held, in a cell of 1.12 nm² by 25 Å, with a dipole correction. Its k-mesh is 2×2 shifted for structures and 3×3 for energies, which are extrapolated from a Gaussian smearing of 0.2 eV. Each energy had a search for lower electronic states. rev-vdW-DF2's also tested for a magnet, and the other methods have spin only where it found one. Wavenumbers are with the slab held still, so by the reduced mass the stretch of a bond to one of its atoms is too low, by up to about half where that atom is much the lighter. Reactants and products are each at their lowest found, and apart, from runs that aren't among those timed here. For a metal complex that any cycle doses, a whole silane, H2, O2, O3 and N2O, that is only among the forms in which it lands from the gas. Atoms count as bonded within 1.22 times the sum of their covalent radii plus 0.1 Å, and hollows of different stacking aren't told apart.", "search": "The learned potential PET-MAD began 36 scans and 80 guesses with the bonds half made, and refined the lowest. Another learned potential climbed from 32 copies of the lowest tops. DFT tried 1 of the lowest paths, and a lower one may exist. Moves between sites and conformers are taken to be faster than the step. One calculator jumped between all these structures, which is the likely cause of any warning on its trajectory's energy.", "known_errors": ["Against 15 barriers of small molecules on Ru, Rh, Ir and NiAl, derived from measurements (three are those of functionals that match molecular beams, one of them RPBE), the mean absolute error was 0.41 eV (46% of the mean size) in rev-vdW-DF2, 0.50 (55%) in r²SCAN+rVV10, 0.35 (39%) in optB88-vdW and 0.16 (18%) in RPBE. On average rev-vdW-DF2 put the 7 from the gas 0.56 eV (77%) too low, the 5 splittings on the surface 0.29 eV (31%) too low and the 3 recombinations 0.28 eV (22%) too high. In rev-vdW-DF2, 29 differences between them of over 0.2 eV (0.87 on average) were 58% off, and 86% had the right sign. So rev-vdW-DF2 missed our pass mark (0.2 eV and 25%, with differences under 50% off and 85% right in sign). RPBE met it. Trends between faces are barely tested. No measured case had a halogen, a precursor or a large ligand, or was on Mo or a silicide.", "In all 26 whole reactions that were checked against tabulated enthalpies (of metal halides, carbonyls and RuO₄), all four methods put the way from the gaseous precursor to the film too far uphill, by a mean 1.6 to 1.9 eV a molecule (47% to 57% of the mean size). Their spread doesn't show this error, and how it's shared among the steps is unknown.", "A random 162 steps were searched again on PET-MAD alone, about three times as hard and from another seed. In rev-vdW-DF2 its top was over 0.1 eV lower (about 14% of a typical barrier) in 24, and that much higher in 11. Only 10 of the lower ones were converged saddles that lead to the products, and those were at most 0.5 eV lower.", "As a test of the program alone, VASP made r²SCAN+rVV10 single points on the same structures for 1099 steps of smaller fragments without spin. Its barriers differed from our DFT code's by a mean 0.004 eV (0.6% of their mean size), and by at most 0.03."], "outcome": "On the lowest proposed path DFT couldn't converge this step's saddle, so the barrier is only an estimate, which may be too high or too low. The top is no stationary point: DFT relaxed it with its reacting coordinates held where PET-MAD's path was highest, and with springs on any other bond within the adsorbate that was about to part. ", "in_rev-vdW-DF2": {"apart": {"MoF6*": "Mo to 2 Mo; F to 1 Mo (×4)", "AlH3*": "Al to 3 Mo; H to 1 Mo (×2)", "MoF5*": "Mo to 4 Mo; F to 1 Mo (×4)"}, "at_the_top": {"bonds_to_the_slab_Å": {"F3–Mo(s)": [2.11], "F5–Mo(s)": [2.52], "F7–Mo(s)": [2.17, 2.28, 2.29], "Al8–Mo(s)": [2.52, 2.62, 2.65], "H9–Mo(s)": [1.96], "H10–Mo(s)": [1.96], "H11–Mo(s)": [1.9]}, "own_bonds_Å": {"Mo1–F2": 1.91, "Mo1–F3": 2.08, "Mo1–F4": 1.87, "Mo1–F5": 1.92, "Mo1–F6": 1.85, "Al8–H9": 1.71, "Al8–H10": 1.74, "Al8–H11": 1.77}, "bader_charge_e": -1.53, "bader_charges_e": {"Mo1": 2.4, "F2": -0.62, "F3": -0.72, "F4": -0.62, "F5": -0.67, "F6": -0.57, "F7": -0.75, "Al8": 1.85}, "work_function_eV": {"clean": 4.84, "with_it": 5.19}, "d_band_centre_of_the_bonded_atoms_when_clean_eV": -0.21, "moment_of_the_cell_μB": 1.91, "largest_move_of_a_slab_atom_Å": 0.2, "wavenumbers_cm-1": "13i 15 40 58 62 102 127 131 133 165 166 186 196 198 219 260 295 297 319 371 404 452 515 612 623 635 681 915 938 982 1254 1311 1375"}}, "notes": ["AlH3F* has no energy, as it relaxed to AlF* + 3 H*.", "MoF6* is taken as it lands from the gas, with no full bond from its Mo to the slab. A form with one may be much lower, and may be the one in which it lands on another face.", "Past the top further bonds part, to give MoF4* + AlHF* + F* + 2 H*, so the path doesn't end at the equation's products, and any backward rate follows only from detailed balance."], "run_times": ["a search for a fragment's poses with the learned potential PET-MAD (71 atoms): 204 s on 16 vCPUs (AMD EPYC).", "a search for a step's saddles with the learned potential PET-MAD (75 atoms): 2,435 s on 16 vCPUs (AMD EPYC).", "rev-vdW-DF2 search for a saddle and its ends in our DFT code, with the learned potential PET-MAD choosing the steps (75 atoms): 12,109 s on 16 vCPUs (AMD EPYC).", "rev-vdW-DF2 relaxation of a slab in our DFT code (64 atoms): 29 s on 16 vCPUs (AMD EPYC).", "rev-vdW-DF2 single point on a slab in our DFT code, with a search for lower electronic states, 3 runs (64 to 75 atoms): 20 to 507 s each on 16 vCPUs (AMD EPYC, Intel Xeon).", "r²SCAN+rVV10 single point on a slab in our DFT code, with a search for lower electronic states, 2 runs (64 to 75 atoms): 166 to 523 s each on 16 vCPUs (AMD EPYC).", "optB88-vdW single point on a slab in our DFT code, with a search for lower electronic states, 2 runs (64 to 75 atoms): 41 to 295 s each on 16 vCPUs (AMD EPYC).", "RPBE single point on a slab in our DFT code, with a search for lower electronic states, 2 runs (64 to 75 atoms): 45 to 192 s each on 16 vCPUs (AMD EPYC).", "searches for saddles and their ends with a learned potential, and not DFT (75 atoms): 36 s on one shared H100.", "rev-vdW-DF2 force constants of an adsorbate by finite differences in our DFT code, 2 runs (75 atoms): 665 to 1,209 s each on 16 vCPUs (AMD EPYC)."]}